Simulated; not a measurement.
{"material": "GaN with Zn on 8.33% of the cation sites and O on 8.33% of the anion sites, stress-free", "series": ["Wurtzites with 4 Zn on cation sites and 4 O on anion sites, in a cell of 48 formula units, stress-free: the host changes", "GaN with 4 X on cation sites and 4 O on anion sites, in a cell of 48 formula units, stress-free: the element X changes", "GaN with n Zn on cation sites and n O on anion sites, in a cell of 48 formula units, stress-free: the number n changes"], "method": "Plane-wave PAW DFT in our DFT code, with static nuclei, in a neutral periodic cell of 48 formula units, Ga44Zn4N44O4. Structures were searched with the learned potential PET-MAD, which also proposed the steps, and relaxed on r²SCAN+rVV10's forces at the k-point (¼, ¼, ¼). Values in r²SCAN, PBEsol and LDA are each relaxed again in that functional, on its own lattice, and HSE06's are single points on the r²SCAN+rVV10 structures. Energies, gaps and charges are taken on four k-points that include Γ, after a search for lower electronic states, which also tries spin in the main method, and in the others if the gap is narrow. A gap is between the last filled and the first empty level there, a defect's included. The smooth cutoff is centred at 570 eV, or 510 eV in HSE06. The cell's size and c/a are free, and it keeps its hexagonal shape. The cations are in one fixed quasi-random arrangement. Coordinations are Hoppe's effective ones, with their weighted bond lengths. The dopants' and vacancies' sites aren't searched again in the reversed state, so it can differ in energy. Uniform reversal is a climbing elastic band on which the columns of atoms along c are held in step. The atoms are otherwise free. A barrier is its top over the starting state. That top wasn't tested for a second unstable direction, so a lower way may lie beside it. The polarisation is half the charge that a reversal moves along c, by Berry phases. Those phases, and the images' and the reversed state's energies, are at (¼, ¼, ¼). The steepest slope is the field along c at which the band's own path would run downhill throughout. Nothing is relaxed in a field, so it only estimates the intrinsic coercive field. Real films switch by nuclei and moving walls, at lower fields. The free path holds no atoms, and its barrier depends on the cell's size. It was searched with PET-MAD, on which its way between the saddles rests. The other methods have only the saddle that is highest in the main one.", "known_errors": ["The checks against measurements give mean differences, for r²SCAN+rVV10 unless another method is named. Our marks were set beforehand. A value's is in brackets, and changes between compositions or stresses have to be within 50% of their size, with 80% going the right way.", "The polarisation, against the remanent one of AlScN, AlBN, AlYN, AlGdN, GaScN and ZnMgO films: 7% off on 15 values (mark 10%); the changes are 37% off; 6 of 6 go the right way. This met our marks.", "The steepest slope of a uniform reversal's energy against its polarisation, in stress-free cells, against alloy films' coercive fields: 4.0 times as large on 9 values (mark 50%). This missed our marks. In clamped AlScN it's 6 times. Films switch by nuclei and moving walls.", "That slope's relative changes, against those of coercive fields: the changes are 39% off; 12 of 14 go the right way. This met our marks.", "Barriers have no measured values. Other dopants weren't checked, nor the effects of vacancies.", "VASP's r²SCAN+rVV10 differs by 1% on 6 barriers (of 228 meV per formula unit on average).", "In undoped crystals, on 24 barriers (of 409 meV per formula unit on average), the differences from the RPA are 3% for r²SCAN+rVV10, 4% for r²SCAN, 8% for PBEsol, 4% for LDA and 2% for HSE06.", "The free path is searched twice, the second time harder, and the lower sound one is kept. ", "Our DFT code warns that the Berry phases' mesh is coarse, but 2×2×4 k-points changed 7 polarisations by 0.2% at most.", "Another quasi-random arrangement of the dopants changed 12 uniform barriers by 4% on average, and 19 meV per formula unit at most."], "starting_state": {"r²SCAN+rVV10": {"a_A": 3.182, "c_A": 5.18, "c_over_a": 1.628, "mean_u": 0.3767, "least_and_most_buckling_of_a_column_A": [0.58, 0.67], "volume_per_cation_site_A3": 22.71, "by_element": {"Ga": {"coordination": 4.0, "bond_A": 1.94, "bader_charge_e": 1.68}, "Zn": {"coordination": 3.9, "bond_A": 2.008, "bader_charge_e": 1.15}, "N": {"coordination": 4.0, "bond_A": 1.94, "bader_charge_e": -1.66}, "O": {"coordination": 3.8, "bond_A": 1.995, "bader_charge_e": -1.34}}}, "gap_eV": {"r²SCAN+rVV10": 2.11, "HSE06": 3.03}}, "uniform_reversal": {"by the layered hexagonal structure": {"motion": "Each buckled layer flattens, and buckles the other way.", "barrier_meV_per_formula_unit": {"r²SCAN+rVV10": 441.3, "r²SCAN": 447.1, "PBEsol": 422.1, "LDA": 439.1, "HSE06": 442.7}, "polarisation_uC_per_cm2": {"r²SCAN+rVV10": 129.8, "r²SCAN": 129.1, "PBEsol": 129.4, "LDA": 132.2}, "steepest_slope_as_a_field_there_and_back_MV_per_cm": {"r²SCAN+rVV10": [38.8, 38.8], "r²SCAN": [37.4, 37.7], "PBEsol": [37.2, 37.4], "LDA": [39.2, 39.3]}, "reversed_state's_energy_meV_per_formula_unit": {"r²SCAN+rVV10": 0.2, "r²SCAN": 0.1, "PBEsol": 0.1, "LDA": 0.1}, "r²SCAN+rVV10": {"anions'_mean_travel_against_the_cations_A": 1.277, "effective_charge_of_an_anion_over_that_travel_e": -2.88, "images": {"charge_switched_uC_per_cm2": [0.0, 6.4, 16.7, 34.1, 59.9, 92.5, 129.4, 167.1, 200.4, 226.4, 243.4, 253.3, 259.6], "energy_meV_per_formula_unit": [0.0, 21.6, 78.0, 167.7, 286.5, 396.5, 442.0, 395.0, 282.7, 163.7, 75.8, 21.2, 0.2], "largest_force_left_eV_per_A": 0.05}}, "top": {"r²SCAN+rVV10": {"a_A": 3.308, "c_A": 4.7, "c_over_a": 1.421, "mean_u": 0.4998, "least_and_most_buckling_of_a_column_A": [-0.01, 0.01], "volume_per_cation_site_A3": 22.27, "by_element": {"Ga": {"coordination": 3.6, "bond_A": 1.937, "bader_charge_e": 1.72}, "Zn": {"coordination": 3.5, "bond_A": 1.996, "bader_charge_e": 1.19}, "N": {"coordination": 3.6, "bond_A": 1.94, "bader_charge_e": -1.7}, "O": {"coordination": 3.1, "bond_A": 1.942, "bader_charge_e": -1.35}}}, "gap_eV": {"r²SCAN+rVV10": 1.8, "HSE06": 2.64}}}}, "lowest_free_path_found": {"search": "PET-MAD relaxed 10 paths, towards 1 reversed state. The one that was kept, by its r²SCAN+rVV10 top, began as the route by the layered hexagonal structure, taken by single columns. It has 20 high summits in PET-MAD, of which r²SCAN+rVV10 refined 1.", "barrier_meV_per_formula_unit": {"r²SCAN+rVV10": 113.0, "r²SCAN": 107.0, "PBEsol": 106.1, "LDA": 113.7, "HSE06": 103.0}, "r²SCAN+rVV10": {"barrier_eV_per_cell": 5.42, "barrier_over_the_lowest_uniform_one": 0.26, "columns_at_the_top": {"under a fifth of the way": 10, "on their way": 1, "over four fifths of the way": 13}}, "top": {"r²SCAN+rVV10": {"a_A": 3.197, "c_A": 5.256, "c_over_a": 1.644, "mean_u": 0.5165, "least_and_most_buckling_of_a_column_A": [-0.71, 0.69], "volume_per_cation_site_A3": 23.26, "by_element": {"Ga": {"coordination": 3.9, "bond_A": 1.936, "bader_charge_e": 1.68}, "Zn": {"coordination": 3.9, "bond_A": 2.015, "bader_charge_e": 1.15}, "N": {"coordination": 3.9, "bond_A": 1.937, "bader_charge_e": -1.67}, "O": {"coordination": 3.9, "bond_A": 1.996, "bader_charge_e": -1.34}}}, "gap_eV": {"r²SCAN+rVV10": 1.93, "HSE06": 2.83}}}, "changes": {"from": "GaN, stress-free", "the barrier to uniform reversal by the layered hexagonal structure, in meV per formula unit": {"r²SCAN+rVV10": -48.9, "r²SCAN": -48.3, "PBEsol": -46.0, "LDA": -47.9, "HSE06": -47.0, "methods_agree_on_the_sign": "yes"}, "the barrier on the lowest free path found, in meV per formula unit": {"r²SCAN+rVV10": -13.2, "r²SCAN": -13.0, "PBEsol": -12.4, "LDA": -12.9, "HSE06": -13.4, "methods_agree_on_the_sign": "yes"}, "the polarisation that reverses by the layered hexagonal structure, in μC/cm²": {"r²SCAN+rVV10": -4.4, "r²SCAN": -4.4, "PBEsol": -4.3, "LDA": -4.4, "methods_agree_on_the_sign": "yes"}}, "r²SCAN+rVV10_structure_at_the_top_by_the_layered_hexagonal_structure": {"cell_A": [[9.923, 0.0, 0.0], [0.0, 11.458, 0.0], [0.0, 0.0, 9.4]], "fractional_positions": {"Ga": "0.9976 0.0013 0.9686; 0.1692 0.2508 0.9657; 0.0015 0.1679 0.2183; 0.1657 0.4168 0.2254; 0.9973 0.0013 0.4700; 0.1645 0.2515 0.4734; 0.9998 0.1669 0.7204; 0.1641 0.4166 0.7147; 0.0004 0.4996 0.9664; 0.1675 0.7468 0.9696; 0.0006 0.6664 0.2195; 0.1666 0.9172 0.2046; 0.9984 0.4997 0.4726; 0.1642 0.7487 0.4689; 0.9970 0.6678 0.7187; 0.1662 0.9162 0.7345; 0.3368 0.0017 0.9727; 0.4981 0.2490 0.9603; 0.3324 0.1672 0.2299; 0.5021 0.4128 0.2083; 0.5004 0.2483 0.4780; 0.3318 0.1633 0.7090; 0.3316 0.5015 0.9817; 0.4997 0.7499 0.9537; 0.3318 0.6664 0.2321; 0.4986 0.9192 0.2243; 0.5045 0.7514 0.4831; 0.3314 0.6688 0.7065; 0.4991 0.9192 0.7132; 0.6656 0.9998 0.9727; 0.8322 0.2503 0.9697; 0.6655 0.1679 0.2201; 0.8328 0.4158 0.2205; 0.6686 0.9997 0.4650; 0.8341 0.2493 0.4687; 0.6667 0.1653 0.7181; 0.8317 0.4168 0.7182; 0.6666 0.5012 0.9693; 0.8324 0.7503 0.9788; 0.8355 0.9186 0.2192; 0.6689 0.5006 0.4689; 0.8314 0.7498 0.4586; 0.6717 0.6659 0.7183; 0.8331 0.9156 0.7186", "Zn": "0.3352 0.0003 0.4663; 0.5030 0.4153 0.7326; 0.3322 0.4997 0.4565; 0.6686 0.6636 0.2186", "N": "0.0033 0.0010 0.2271; 0.1668 0.2524 0.2170; 0.0000 0.1667 0.4693; 0.1632 0.4166 0.4826; 0.0013 0.9995 0.7114; 0.1669 0.2490 0.7219; 0.0008 0.1665 0.9692; 0.1679 0.4177 0.9568; 0.0011 0.4994 0.2172; 0.1680 0.7521 0.2298; 0.9975 0.6660 0.4660; 0.9982 0.5018 0.7216; 0.1648 0.7508 0.7085; 0.0013 0.6669 0.9720; 0.1645 0.9149 0.9685; 0.3304 0.0004 0.2095; 0.4991 0.2488 0.2303; 0.3300 0.1707 0.4692; 0.3322 0.9971 0.7294; 0.4984 0.2457 0.7080; 0.3342 0.1677 0.9696; 0.4994 0.4165 0.9756; 0.3337 0.4999 0.2132; 0.3364 0.6718 0.4703; 0.5050 0.9141 0.4564; 0.4995 0.7512 0.7190; 0.3337 0.6674 0.9678; 0.5012 0.9138 0.9810; 0.6681 0.0008 0.2176; 0.8339 0.2486 0.2150; 0.6690 0.1659 0.4702; 0.8345 0.4144 0.4679; 0.6660 0.9983 0.7199; 0.8333 0.2497 0.7232; 0.6644 0.1671 0.9677; 0.8320 0.4177 0.9705; 0.6650 0.4943 0.2312; 0.8374 0.7533 0.2146; 0.6666 0.6674 0.4762; 0.8340 0.9157 0.4686; 0.6689 0.5011 0.7070; 0.8350 0.7518 0.7226; 0.6651 0.6665 0.9604; 0.8337 0.9183 0.9690", "O": "0.1600 0.9145 0.4704; 0.5039 0.4144 0.4635; 0.4928 0.7514 0.2175; 0.3289 0.5052 0.7266"}}, "run_times": ["one route's r²SCAN+rVV10 relaxations and elastic bands in our DFT code, with starts and steps from PET-MAD (96 atoms): 931 s on 4 vCPUs (AMD EPYC).", "a search for paths with PET-MAD, and its r²SCAN+rVV10 saddles in our DFT code (96 atoms): 2,420 s on 8 vCPUs (AMD EPYC).", "a search for paths with PET-MAD, and its r²SCAN+rVV10 saddles in our DFT code (96 atoms): 3,352 s on 16 vCPUs (AMD EPYC).", "r²SCAN+rVV10 single points in our DFT code, with a search for lower electronic states and Bader charges (96 atoms): 1,557 s on 8 vCPUs (Intel Xeon).", "the phases, bands and saddle relaxed again in r²SCAN, in our DFT code, with steps from PET-MAD (96 atoms): 2,134 s on 8 vCPUs (Intel Xeon).", "r²SCAN single points in our DFT code, with a search for lower electronic states (96 atoms): 161 s on 8 vCPUs (AMD EPYC).", "the phases, bands and saddle relaxed again in PBEsol, in our DFT code, with steps from PET-MAD (96 atoms): 797 s on 8 vCPUs (Intel Xeon).", "PBEsol single points in our DFT code, with a search for lower electronic states (96 atoms): 235 s on 8 vCPUs (Intel Xeon).", "the phases, bands and saddle relaxed again in LDA, in our DFT code, with steps from PET-MAD (96 atoms): 1,036 s on 8 vCPUs (Intel Xeon).", "LDA single points in our DFT code, with a search for lower electronic states (96 atoms): 204 s on 8 vCPUs (Intel Xeon).", "HSE06 single points in our DFT code, with a search for lower electronic states (96 atoms): 59 s on one H100.", "r²SCAN+rVV10 single points in our DFT code, with a search for lower electronic states and Berry phases (96 atoms): 175 s on 8 vCPUs (AMD EPYC).", "r²SCAN single points in our DFT code, with a search for lower electronic states and Berry phases (96 atoms): 169 s on 8 vCPUs (AMD EPYC 9755).", "PBEsol single points in our DFT code, with a search for lower electronic states and Berry phases (96 atoms): 141 s on 8 vCPUs (AMD EPYC 9755).", "LDA single points in our DFT code, with a search for lower electronic states and Berry phases (96 atoms): 107 s on 8 vCPUs (AMD EPYC)."]}